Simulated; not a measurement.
{"formula": "LiCuI2", "space_group": "I-42d", "property": "electric field gradients and quadrupole couplings", "method": {"name": "r²SCAN+rVV10", "program": "dft", "known_error": "In our tests on 74 crystals, 83 quadrupole couplings of various elements lay typically 10% from the measured ones, and within 25% four times in five, though small ones can be far off."}, "notes": ["The gradients are for atoms at rest. Vzz is the tensor's principal value of largest size. A coupling is the size of eQVzz/h, for the isotope's tabulated quadrupole moment Q (Stone, IAEA, INDC(NDS)-0833, 2021).", "Spin–orbit coupling is left out, which can move the gradients at and beside I. In our tests it moved some heavy elements' by next to nothing, and Bi's in Bi₂Se₃ by over half.", "The remaining notes are on the crystal's structure and ground state.", "r²SCAN binds monovalent Cu in halides too weakly against divalent Cu and the metal, by 0.3 to 0.5 eV for each Cu atom in our tests against measurement. So it makes the real CuCl, CuBr and CuI unstable, and halides with less Cu too stable.", "r²SCAN+rVV10 puts Cu's and Ag's filled d levels too high, so such a compound's gap is typically 1 to 2 eV too narrow, and can close.", "With spin–orbit coupling a gap in r²SCAN+rVV10 is usually too narrow, so it needn't be nearer the real one than the gap without."], "caution": "Some of these results are doubtful; see the notes after them.", "structure": {"cell": {"a": 6.181, "c": 12.207}, "sites": [["Li", "4a", 0, 0, 0], ["Cu", "4b", 0, 0, 0.5], ["I", "8d", 0.2674, 0.25, 0.125]], "relaxed_in": "r²SCAN+rVV10", "starting_structure": "a calculated one from the Alexandria database"}, "values": {"sites": {"Li": {"Vzz_1e21_V_per_m2": 0.012, "asymmetry": 0.0, "isotope": "7Li", "quadrupole_coupling_size_MHz": 0.012, "highest_NQR_line_MHz": 0.006}, "Cu": {"Vzz_1e21_V_per_m2": -0.181, "asymmetry": 0.0, "Vzz_axis": "along c", "isotope": "63Cu", "quadrupole_coupling_size_MHz": 0.963, "highest_NQR_line_MHz": 0.482}, "I": {"Vzz_1e21_V_per_m2": 13.3, "asymmetry": 0.97, "isotope": "127I", "quadrupole_coupling_size_MHz": 221, "highest_NQR_line_MHz": 58.7}}}, "ground_state": {"method": "r²SCAN+rVV10", "program": "dft", "energy_above_hull_meV_per_atom": 30, "magnetic_order": "none"}, "notes_on_the_results": {"notes": ["By Löwdin's projections, Cu's d orbitals hold 9.93 electrons, and dxy + dx²−y² − (dxz + dyz)/2 − dz² is 0.00, with z along the axis of Vzz. These counts move charge from anions to cations, so they compare only between sites with like neighbours, and to about 0.03 electron. A positive imbalance makes Vzz more positive, but uneven p orbitals, which aren't counted, often outweigh it.", "Where the asymmetry is near 1, Vzz's sign and axis say little."]}, "run_times": {"this_property": ["r²SCAN+rVV10 single point with electric field gradients (8 atoms, 200 k-points): 40 s on 4 vCPUs (Intel Xeon).", "r²SCAN+rVV10 single point (8 atoms, 200 k-points): 47 s on 4 vCPUs (Intel Xeon).", "Together these used 5.8 vCPU-minutes."]}}